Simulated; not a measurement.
{"formula": "Ti5O9", "space_group": "P-1", "property": "orbital make-up of the electronic states", "method": {"name": "r²SCAN+U (U = 1.4 eV on Ti), with Löwdin's projections of the states", "program": "our DFT code", "known_error": "In our tests on eleven compounds of Cr to Ni, VASP's U, which acts on other orbitals than our DFT code's, gave the d states 1 to 9 points more of the valence edge, in one made the lowest empty state another band's, and moved the d states' centre up by up to 0.4 eV and the anion's p down by up to 0.6 in the five where those were compared, while another choice of orbitals often changes a share by 10 to 60% of itself."}, "notes": ["Our DFT code projects the states on free atoms' orbitals, made orthogonal by Löwdin's method, and our own script averages over energy, so counts and shares are approximate.", "A shell's centre is the mean energy of the middle 80% of its filled states, over all its element's atoms, and its marks are the means around their 10% and 90% points. Its count includes its share of the bonds, so a formally empty shell has one too.", "What a shell has below the lowest energy that is counted, as in the 2s bands of N, O and F, is left out, so its count can be short.", "Energies are from the valence-band top, and states are counted down to −12 eV. A shell may have gaps between its marks, so its centre is a mean and needn't be a level. Weight in a distant band can pull a mark far out, and the centre too.", "The U lowers the filled states of the shell that it acts on and raises the empty ones, so these figures depend on its size.", "The shares of the highest filled and the lowest empty state are means over any states that are degenerate with them. Those within 0.3 eV can differ, since a flatter band nearby can outweigh that state.", "The rest of the states lies in shells that aren't named, such as most elements' outer s, or in no orbital, as between the atoms. Most metals' empty p shells aren't projected on, so their neighbours' counts and shares take in part of that weight.", "The remaining notes are on the crystal's structure and ground state.", "r²SCAN+U can choose the wrong magnetic order, or give one to a crystal that really has none.", "A U can give moments to a compound with one d electron that really has none, as it does the metal SrVO₃, and VO₂, whose ions really pair."], "caution": "The crystal's structure or ground state is in some doubt; see the notes after the results.", "structure": {"cell": {"a": 5.636, "b": 7.122, "c": 8.49, "alpha": 69.95, "beta": 75.2, "gamma": 71.5}, "sites": [["Ti", "1a", 0, 0, 0], ["Ti", "1c", 0, 0.5, 0], ["Ti", "2i", 0.269, 0.1769, 0.5775], ["Ti", "2i", 0.2775, 0.6747, 0.5829], ["Ti", "2i", 0.3544, 0.648, 0.2084], ["Ti", "2i", 0.3469, 0.1473, 0.2033], ["O", "2i", 0.0062, 0.6983, 0.7608], ["O", "2i", 0.0672, 0.6974, 0.4148], ["O", "2i", 0.0917, 0.6947, 0.0838], ["O", "2i", 0.2703, 0.9555, 0.1391], ["O", "2i", 0.2908, 0.9893, 0.7904], ["O", "2i", 0.3103, 0.9772, 0.4563], ["O", "2i", 0.3792, 0.3468, 0.9819], ["O", "2i", 0.4053, 0.3487, 0.3248], ["O", "2i", 0.423, 0.3618, 0.6323]], "relaxed_in": "r²SCAN+U (U = 1.4 eV on Ti)", "starting_structure": "a calculated one from the Open Quantum Materials Database"}, "values": {"filled_shells": {"Ti 3d": {"electrons_per_atom": 2.0, "centre_eV": -4.95, "lower_mark_eV": -7.0, "upper_mark_eV": -0.2}, "O 2p": {"electrons_per_atom": 4.9, "centre_eV": -5.06, "lower_mark_eV": -6.9, "upper_mark_eV": -3.4}}, "shares_within_0.3_eV_of_the_valence_band_top_percent": {"Ti 3d": 88, "O 2p": 10, "the rest": 1}, "shares_within_0.3_eV_of_the_conduction_band_bottom_percent": {"Ti 3d": 91, "O 2p": 7, "the rest": 2}, "shares_of_the_highest_filled_state_percent": {"Ti 3d": 89, "O 2p": 10, "the rest": 1}, "shares_of_the_lowest_empty_state_percent": {"Ti 3d": 92, "O 2p": 6, "the rest": 2}}, "ground_state": {"method": "r²SCAN+U", "program": "our DFT code", "energy_above_hull_meV_per_atom": 2, "magnetic_order": "antiferromagnetic"}, "notes_on_the_results": {"notes": ["The remaining notes are on the crystal's structure and ground state.", "The electrons with a U may settle in several states, and this is the lowest that a search found in this cell."]}, "run_times": {"this_property": ["Our DFT code, r²SCAN+U single point with density of states (56 atoms, 90 k-points, 396-point k-mesh for the density of states, spin-polarised): 17 min on 16 vCPUs (AMD EPYC)."]}}